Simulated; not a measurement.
{"formula": "Sr3Fe2O5", "space_group": "Cmmm", "property": "band gap", "method": {"name": "HSE06, without phonons or spin–orbit coupling", "program": "dft", "known_error": "In our tests on 44 magnetic insulators of 3d metals, HSE06 missed the measured gap, mostly an edge of absorption, by 0.7 eV on average, and was usually too wide."}, "notes": ["Whether the gap is direct is judged in the zone of the magnetic cell, which is twice as large as the crystal's primitive cell and folds its bands.", "The remaining notes are on the crystal's structure and ground state.", "A real form can lie above another if it is made at high pressure or temperature. DFT can also misrank two forms, as r²SCAN puts rutile above anatase, and hcp Co above bcc.", "r²SCAN+U can choose the wrong magnetic order, or give one to a crystal that really has none."], "caution": "The crystal's structure or ground state is in some doubt; see the notes after the results.", "values": {"band_gap_eV": 2.16, "gap_type": "indirect", "least_direct_gap_eV": 2.32, "sizes_of_the_largest_moments_within_atomic_spheres_μB": {"Fe": 3.41}}, "measured": ["Measured on Sr3Fe2O5 (Immm): ordered moment 2.76 μB (for Fe, at 1.4 K, by neutron diffraction, on a powder).", "Measured on Sr3Fe2O5 (Immm): ordered moment 2.76 μB (for Fe, 1.4 K, neutron powder diffraction)."], "structure": {"cell": {"a": 4.047, "b": 20.872, "c": 3.361}, "sites": [["Sr", "2a", 0, 0, 0], ["Sr", "4i", 0, 0.1878, 0], ["Fe", "4j", 0, 0.4035, 0.5], ["O", "2c", 0.5, 0, 0.5], ["O", "4j", 0, 0.0958, 0.5], ["O", "4j", 0, 0.3083, 0.5]], "relaxed_in": "r²SCAN+U (U = 2.5 eV on Fe)", "starting_structure": "a calculated one from the Materials Project"}, "ground_state": {"method": "r²SCAN+U", "program": "dft", "energy_above_hull_meV_per_atom": 88, "band_gap_eV": 1.44, "magnetic_order": "antiferromagnetic"}, "notes_on_the_results": {"notes": ["The remaining notes are on the crystal's structure and ground state.", "Another structure of this formula, one from the Materials Project in space group Immm, lies 73 meV per atom below the crystal.", "The lowest calculated mixture of competing phases rests on the fitted energy of Fe, with which that metal's compounds are usually off by 0.1 eV for each of its atoms, and seldom by over 0.3. Alloys and other metal-rich compounds of Fe are left out in r²SCAN+U, and one of them might lower the mixture."]}, "run_times": {"this_property": ["HSE06 single point with band energies (20 atoms, 30 k-points, bands at 6 k-points, spin-polarised): 61 s on 16 vCPUs (AMD EPYC)."]}}